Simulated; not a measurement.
{"series": "X–H → bare X + H in a nearby bond (X is the site's own atom), at the dangling bond that H106 leaves in a stack of SiO₂ on Si(001) (model 3), and in stacks of the same bonding, by the channel's share of Ge", "what_changes": "the channel's share of Ge", "about": "These values are gathered from the members' own records, and the series may have further members that aren't given here. A pair of members is compared in the methods that have both. The methods disagree on it if two put it in opposite orders, each by more than any stated margin, and it's otherwise too close to tell if one is within that margin. Signs are counted likewise. A percentage is null where the mean size is within the margin. Agreement between methods doesn't show that they're right.", "quantities": [{"quantity": "the barrier from the start, in eV", "methods_and_checks": [{"for": ["25%: a dangling bond on Si, backed by two Si and one Ge (a centre of the Pb family), with Si₀.₇₅Ge₀.₂₅"], "about": "Plane-wave PAW DFT, with waves that fade out about a cutoff of 510 eV and end at 561, the one k-point (¼, ¼, ¼) and 0.01 eV of Gaussian smearing. A learned potential proposed each route, and r²SCAN and HSE06 each relaxed its ends and its elastic band, unless a member's note says otherwise. The other hybrids are single points on HSE06's path, and the other functionals on r²SCAN's. Each member has its own lowest route, so the partner atoms can differ, as well as what the series changes. A route has a start and an end. Each is this route's own local minimum, with the reactants or the products side by side, and their lowest form can lie well under it. Against 10 measured activation energies of H₂'s reaction with dangling bonds and of the H's loss, with zero-point terms, HSE06 was 0.35 eV off on average (16% of their size). That missed our marks, but beat predicting no change between like cases. The others' mean misses were: HISS 0.36 eV (17%), r²SCAN 0.39 eV (18%). At the Si and Ge of a channel, its barriers counted from H₂ in the gas were on average 0.33 eV too low (21%), and its energies to free an H atom 0.48 eV too high (18%). Some of the measured barriers count from H₂ dissolved in the oxide, which could move that first error by 0.1 eV (6%) either way. Those are all in Si, SiGe, SiC or SiO₂, and no other material's, passivant's or step's energy was checked. On SiO₂ on strained Si₀.₇₅Ge₀.₂₅(001): The disorder of so small a cell leaves a built-in field of about 0.5 V/nm in the film, in HSE06, which shifts its levels with depth. The alloy's order has two planes of pure Si and two of half Ge in turn, which a trend with depth will follow. The three planes beside interface 2 have no Ge."}, {"for": ["50%: a dangling bond on Si, backed by two Si and one Ge (a centre of the Pb family), with Si₀.₅Ge₀.₅"], "about": "Plane-wave PAW DFT, with waves that fade out about a cutoff of 510 eV and end at 561, the one k-point (¼, ¼, ¼) and 0.01 eV of Gaussian smearing. A learned potential proposed each route, and r²SCAN and HSE06 each relaxed its ends and its elastic band, unless a member's note says otherwise. The other hybrids are single points on HSE06's path, and the other functionals on r²SCAN's. Each member has its own lowest route, so the partner atoms can differ, as well as what the series changes. A route has a start and an end. Each is this route's own local minimum, with the reactants or the products side by side, and their lowest form can lie well under it. Against 10 measured activation energies of H₂'s reaction with dangling bonds and of the H's loss, with zero-point terms, HSE06 was 0.35 eV off on average (16% of their size). That missed our marks, but beat predicting no change between like cases. The others' mean misses were: HISS 0.36 eV (17%), r²SCAN 0.39 eV (18%). At the Si and Ge of a channel, its barriers counted from H₂ in the gas were on average 0.33 eV too low (21%), and its energies to free an H atom 0.48 eV too high (18%). Some of the measured barriers count from H₂ dissolved in the oxide, which could move that first error by 0.1 eV (6%) either way. Those are all in Si, SiGe, SiC or SiO₂, and no other material's, passivant's or step's energy was checked. On SiO₂ on strained Si₀.₅Ge₀.₅(001): The disorder of so small a cell leaves a built-in field of about 0.5 V/nm in the film, in HSE06, which shifts its levels with depth."}], "members": [{"member": "25%: a dangling bond on Si, backed by two Si and one Ge (a centre of the Pb family), with Si₀.₇₅Ge₀.₂₅", "note": "In HSE06 the path passes a well of at least 0.43 eV, so it is more than one step, and only one of its tops was climbed. In r²SCAN the path passes a well of at least 0.40 eV, so it is more than one step, and only one of its tops was climbed. In r²SCAN another route's end, with the products placed otherwise, lies 0.17 eV under this one's, so the barrier from there is that much higher.", "HSE06": 2.57, "HISS": 2.85, "r²SCAN": 2.48, "RPBE": 2.32}, {"member": "50%: a dangling bond on Si, backed by two Si and one Ge (a centre of the Pb family), with Si₀.₅Ge₀.₅", "note": "In HSE06 the path passes a well of at least 0.44 eV, so it is more than one step, and only one of its tops was climbed. In r²SCAN the path passes a well of at least 0.36 eV, so it is more than one step, and only one of its tops was climbed. In r²SCAN another route's end, with the products placed otherwise, lies 0.16 eV under this one's, so the barrier from there is that much higher.", "HSE06": 2.57, "HISS": 2.85, "r²SCAN": 2.48, "RPBE": 2.31}], "agreement": {"margin": 0.05, "all methods": {"on_each_member's_sign": {"agree": 2, "disagree": 0}, "on_each_pair's_order": {"agree": 0, "disagree": 0, "too_close_to_tell": 1}}, "HISS against HSE06": {"on_each_member's_sign": {"agree": 2, "disagree": 0}, "on_each_pair's_order": {"agree": 0, "disagree": 0, "too_close_to_tell": 1}, "mean_difference": 0.28, "mean_absolute_difference_as_percent_of_the_mean_size": 10.9, "mean_absolute_difference_in_changes_between_members_as_percent_of_their_mean_size": null}, "r²SCAN against HSE06": {"on_each_member's_sign": {"agree": 2, "disagree": 0}, "on_each_pair's_order": {"agree": 0, "disagree": 0, "too_close_to_tell": 1}, "mean_difference": -0.09, "mean_absolute_difference_as_percent_of_the_mean_size": 3.5, "mean_absolute_difference_in_changes_between_members_as_percent_of_their_mean_size": null}, "RPBE against HSE06": {"on_each_member's_sign": {"agree": 2, "disagree": 0}, "on_each_pair's_order": {"agree": 0, "disagree": 0, "too_close_to_tell": 1}, "mean_difference": -0.255, "mean_absolute_difference_as_percent_of_the_mean_size": 9.9, "mean_absolute_difference_in_changes_between_members_as_percent_of_their_mean_size": null}}}, {"quantity": "the reverse barrier, in eV", "methods_and_checks": [{"for": ["25%: a dangling bond on Si, backed by two Si and one Ge (a centre of the Pb family), with Si₀.₇₅Ge₀.₂₅"], "about": "Plane-wave PAW DFT, with waves that fade out about a cutoff of 510 eV and end at 561, the one k-point (¼, ¼, ¼) and 0.01 eV of Gaussian smearing. A learned potential proposed each route, and r²SCAN and HSE06 each relaxed its ends and its elastic band, unless a member's note says otherwise. The other hybrids are single points on HSE06's path, and the other functionals on r²SCAN's. Each member has its own lowest route, so the partner atoms can differ, as well as what the series changes. A route has a start and an end. Each is this route's own local minimum, with the reactants or the products side by side, and their lowest form can lie well under it. Against 10 measured activation energies of H₂'s reaction with dangling bonds and of the H's loss, with zero-point terms, HSE06 was 0.35 eV off on average (16% of their size). That missed our marks, but beat predicting no change between like cases. The others' mean misses were: HISS 0.36 eV (17%), r²SCAN 0.39 eV (18%). At the Si and Ge of a channel, its barriers counted from H₂ in the gas were on average 0.33 eV too low (21%), and its energies to free an H atom 0.48 eV too high (18%). Some of the measured barriers count from H₂ dissolved in the oxide, which could move that first error by 0.1 eV (6%) either way. Those are all in Si, SiGe, SiC or SiO₂, and no other material's, passivant's or step's energy was checked. On SiO₂ on strained Si₀.₇₅Ge₀.₂₅(001): The disorder of so small a cell leaves a built-in field of about 0.5 V/nm in the film, in HSE06, which shifts its levels with depth. The alloy's order has two planes of pure Si and two of half Ge in turn, which a trend with depth will follow. The three planes beside interface 2 have no Ge."}, {"for": ["50%: a dangling bond on Si, backed by two Si and one Ge (a centre of the Pb family), with Si₀.₅Ge₀.₅"], "about": "Plane-wave PAW DFT, with waves that fade out about a cutoff of 510 eV and end at 561, the one k-point (¼, ¼, ¼) and 0.01 eV of Gaussian smearing. A learned potential proposed each route, and r²SCAN and HSE06 each relaxed its ends and its elastic band, unless a member's note says otherwise. The other hybrids are single points on HSE06's path, and the other functionals on r²SCAN's. Each member has its own lowest route, so the partner atoms can differ, as well as what the series changes. A route has a start and an end. Each is this route's own local minimum, with the reactants or the products side by side, and their lowest form can lie well under it. Against 10 measured activation energies of H₂'s reaction with dangling bonds and of the H's loss, with zero-point terms, HSE06 was 0.35 eV off on average (16% of their size). That missed our marks, but beat predicting no change between like cases. The others' mean misses were: HISS 0.36 eV (17%), r²SCAN 0.39 eV (18%). At the Si and Ge of a channel, its barriers counted from H₂ in the gas were on average 0.33 eV too low (21%), and its energies to free an H atom 0.48 eV too high (18%). Some of the measured barriers count from H₂ dissolved in the oxide, which could move that first error by 0.1 eV (6%) either way. Those are all in Si, SiGe, SiC or SiO₂, and no other material's, passivant's or step's energy was checked. On SiO₂ on strained Si₀.₅Ge₀.₅(001): The disorder of so small a cell leaves a built-in field of about 0.5 V/nm in the film, in HSE06, which shifts its levels with depth."}], "members": [{"member": "25%: a dangling bond on Si, backed by two Si and one Ge (a centre of the Pb family), with Si₀.₇₅Ge₀.₂₅", "note": "In HSE06 the path passes a well of at least 0.43 eV, so it is more than one step, and only one of its tops was climbed. In r²SCAN the path passes a well of at least 0.40 eV, so it is more than one step, and only one of its tops was climbed. In r²SCAN another route's end, with the products placed otherwise, lies 0.17 eV under this one's, so the barrier from there is that much higher.", "HSE06": 0.56, "HISS": 0.67, "r²SCAN": 0.55, "RPBE": 0.48}, {"member": "50%: a dangling bond on Si, backed by two Si and one Ge (a centre of the Pb family), with Si₀.₅Ge₀.₅", "note": "In HSE06 the path passes a well of at least 0.44 eV, so it is more than one step, and only one of its tops was climbed. In r²SCAN the path passes a well of at least 0.36 eV, so it is more than one step, and only one of its tops was climbed. In r²SCAN another route's end, with the products placed otherwise, lies 0.16 eV under this one's, so the barrier from there is that much higher.", "HSE06": 0.61, "HISS": 0.71, "r²SCAN": 0.59, "RPBE": 0.53}], "agreement": {"margin": 0.05, "all methods": {"on_each_member's_sign": {"agree": 2, "disagree": 0}, "on_each_pair's_order": {"agree": 0, "disagree": 0, "too_close_to_tell": 1}}, "HISS against HSE06": {"on_each_member's_sign": {"agree": 2, "disagree": 0}, "on_each_pair's_order": {"agree": 0, "disagree": 0, "too_close_to_tell": 1}, "mean_difference": 0.105, "mean_absolute_difference_as_percent_of_the_mean_size": 17.9, "mean_absolute_difference_in_changes_between_members_as_percent_of_their_mean_size": null}, "r²SCAN against HSE06": {"on_each_member's_sign": {"agree": 2, "disagree": 0}, "on_each_pair's_order": {"agree": 0, "disagree": 0, "too_close_to_tell": 1}, "mean_difference": -0.015, "mean_absolute_difference_as_percent_of_the_mean_size": 2.6, "mean_absolute_difference_in_changes_between_members_as_percent_of_their_mean_size": null}, "RPBE against HSE06": {"on_each_member's_sign": {"agree": 2, "disagree": 0}, "on_each_pair's_order": {"agree": 0, "disagree": 0, "too_close_to_tell": 1}, "mean_difference": -0.08, "mean_absolute_difference_as_percent_of_the_mean_size": 13.7, "mean_absolute_difference_in_changes_between_members_as_percent_of_their_mean_size": null}}}, {"quantity": "the reaction energy, in eV", "methods_and_checks": [{"for": ["25%: a dangling bond on Si, backed by two Si and one Ge (a centre of the Pb family), with Si₀.₇₅Ge₀.₂₅"], "about": "Plane-wave PAW DFT, with waves that fade out about a cutoff of 510 eV and end at 561, the one k-point (¼, ¼, ¼) and 0.01 eV of Gaussian smearing. A learned potential proposed each route, and r²SCAN and HSE06 each relaxed its ends and its elastic band, unless a member's note says otherwise. The other hybrids are single points on HSE06's path, and the other functionals on r²SCAN's. Each member has its own lowest route, so the partner atoms can differ, as well as what the series changes. A route has a start and an end. Each is this route's own local minimum, with the reactants or the products side by side, and their lowest form can lie well under it. Against 10 measured activation energies of H₂'s reaction with dangling bonds and of the H's loss, with zero-point terms, HSE06 was 0.35 eV off on average (16% of their size). That missed our marks, but beat predicting no change between like cases. The others' mean misses were: HISS 0.36 eV (17%), r²SCAN 0.39 eV (18%). At the Si and Ge of a channel, its barriers counted from H₂ in the gas were on average 0.33 eV too low (21%), and its energies to free an H atom 0.48 eV too high (18%). Some of the measured barriers count from H₂ dissolved in the oxide, which could move that first error by 0.1 eV (6%) either way. Those are all in Si, SiGe, SiC or SiO₂, and no other material's, passivant's or step's energy was checked. On SiO₂ on strained Si₀.₇₅Ge₀.₂₅(001): The disorder of so small a cell leaves a built-in field of about 0.5 V/nm in the film, in HSE06, which shifts its levels with depth. The alloy's order has two planes of pure Si and two of half Ge in turn, which a trend with depth will follow. The three planes beside interface 2 have no Ge."}, {"for": ["50%: a dangling bond on Si, backed by two Si and one Ge (a centre of the Pb family), with Si₀.₅Ge₀.₅"], "about": "Plane-wave PAW DFT, with waves that fade out about a cutoff of 510 eV and end at 561, the one k-point (¼, ¼, ¼) and 0.01 eV of Gaussian smearing. A learned potential proposed each route, and r²SCAN and HSE06 each relaxed its ends and its elastic band, unless a member's note says otherwise. The other hybrids are single points on HSE06's path, and the other functionals on r²SCAN's. Each member has its own lowest route, so the partner atoms can differ, as well as what the series changes. A route has a start and an end. Each is this route's own local minimum, with the reactants or the products side by side, and their lowest form can lie well under it. Against 10 measured activation energies of H₂'s reaction with dangling bonds and of the H's loss, with zero-point terms, HSE06 was 0.35 eV off on average (16% of their size). That missed our marks, but beat predicting no change between like cases. The others' mean misses were: HISS 0.36 eV (17%), r²SCAN 0.39 eV (18%). At the Si and Ge of a channel, its barriers counted from H₂ in the gas were on average 0.33 eV too low (21%), and its energies to free an H atom 0.48 eV too high (18%). Some of the measured barriers count from H₂ dissolved in the oxide, which could move that first error by 0.1 eV (6%) either way. Those are all in Si, SiGe, SiC or SiO₂, and no other material's, passivant's or step's energy was checked. On SiO₂ on strained Si₀.₅Ge₀.₅(001): The disorder of so small a cell leaves a built-in field of about 0.5 V/nm in the film, in HSE06, which shifts its levels with depth."}], "members": [{"member": "25%: a dangling bond on Si, backed by two Si and one Ge (a centre of the Pb family), with Si₀.₇₅Ge₀.₂₅", "note": "In HSE06 the path passes a well of at least 0.43 eV, so it is more than one step, and only one of its tops was climbed. In r²SCAN the path passes a well of at least 0.40 eV, so it is more than one step, and only one of its tops was climbed. In r²SCAN another route's end, with the products placed otherwise, lies 0.17 eV under this one's, so the barrier from there is that much higher.", "HSE06": 2.0, "HISS": 2.18, "r²SCAN": 1.93, "RPBE": 1.84}, {"member": "50%: a dangling bond on Si, backed by two Si and one Ge (a centre of the Pb family), with Si₀.₅Ge₀.₅", "note": "In HSE06 the path passes a well of at least 0.44 eV, so it is more than one step, and only one of its tops was climbed. In r²SCAN the path passes a well of at least 0.36 eV, so it is more than one step, and only one of its tops was climbed. In r²SCAN another route's end, with the products placed otherwise, lies 0.16 eV under this one's, so the barrier from there is that much higher.", "HSE06": 1.95, "HISS": 2.14, "r²SCAN": 1.88, "RPBE": 1.78}], "agreement": {"margin": 0.05, "all methods": {"on_each_member's_sign": {"agree": 2, "disagree": 0}, "on_each_pair's_order": {"agree": 0, "disagree": 0, "too_close_to_tell": 1}}, "HISS against HSE06": {"on_each_member's_sign": {"agree": 2, "disagree": 0}, "on_each_pair's_order": {"agree": 0, "disagree": 0, "too_close_to_tell": 1}, "mean_difference": 0.185, "mean_absolute_difference_as_percent_of_the_mean_size": 9.4, "mean_absolute_difference_in_changes_between_members_as_percent_of_their_mean_size": 20.0}, "r²SCAN against HSE06": {"on_each_member's_sign": {"agree": 2, "disagree": 0}, "on_each_pair's_order": {"agree": 0, "disagree": 0, "too_close_to_tell": 1}, "mean_difference": -0.07, "mean_absolute_difference_as_percent_of_the_mean_size": 3.5, "mean_absolute_difference_in_changes_between_members_as_percent_of_their_mean_size": 0.0}, "RPBE against HSE06": {"on_each_member's_sign": {"agree": 2, "disagree": 0}, "on_each_pair's_order": {"agree": 0, "disagree": 0, "too_close_to_tell": 1}, "mean_difference": -0.165, "mean_absolute_difference_as_percent_of_the_mean_size": 8.4, "mean_absolute_difference_in_changes_between_members_as_percent_of_their_mean_size": 20.0}}}, {"quantity": "the top's height over the separated reactants, with the site neutral, any molecule in the gas and any carrier at the band edge of the material that each member names, in eV", "methods_and_checks": [{"for": ["25%: a dangling bond on Si, backed by two Si and one Ge (a centre of the Pb family), with Si₀.₇₅Ge₀.₂₅"], "about": "Plane-wave PAW DFT, with waves that fade out about a cutoff of 510 eV and end at 561, the one k-point (¼, ¼, ¼) and 0.01 eV of Gaussian smearing. A learned potential proposed each route, and r²SCAN and HSE06 each relaxed its ends and its elastic band, unless a member's note says otherwise. The other hybrids are single points on HSE06's path, and the other functionals on r²SCAN's. Each member has its own lowest route, so the partner atoms can differ, as well as what the series changes. A route has a start and an end. Each is this route's own local minimum, with the reactants or the products side by side, and their lowest form can lie well under it. Against 10 measured activation energies of H₂'s reaction with dangling bonds and of the H's loss, with zero-point terms, HSE06 was 0.35 eV off on average (16% of their size). That missed our marks, but beat predicting no change between like cases. The others' mean misses were: HISS 0.36 eV (17%), r²SCAN 0.39 eV (18%). At the Si and Ge of a channel, its barriers counted from H₂ in the gas were on average 0.33 eV too low (21%), and its energies to free an H atom 0.48 eV too high (18%). Some of the measured barriers count from H₂ dissolved in the oxide, which could move that first error by 0.1 eV (6%) either way. Those are all in Si, SiGe, SiC or SiO₂, and no other material's, passivant's or step's energy was checked. On SiO₂ on strained Si₀.₇₅Ge₀.₂₅(001): The disorder of so small a cell leaves a built-in field of about 0.5 V/nm in the film, in HSE06, which shifts its levels with depth. The alloy's order has two planes of pure Si and two of half Ge in turn, which a trend with depth will follow. The three planes beside interface 2 have no Ge."}, {"for": ["50%: a dangling bond on Si, backed by two Si and one Ge (a centre of the Pb family), with Si₀.₅Ge₀.₅"], "about": "Plane-wave PAW DFT, with waves that fade out about a cutoff of 510 eV and end at 561, the one k-point (¼, ¼, ¼) and 0.01 eV of Gaussian smearing. A learned potential proposed each route, and r²SCAN and HSE06 each relaxed its ends and its elastic band, unless a member's note says otherwise. The other hybrids are single points on HSE06's path, and the other functionals on r²SCAN's. Each member has its own lowest route, so the partner atoms can differ, as well as what the series changes. A route has a start and an end. Each is this route's own local minimum, with the reactants or the products side by side, and their lowest form can lie well under it. Against 10 measured activation energies of H₂'s reaction with dangling bonds and of the H's loss, with zero-point terms, HSE06 was 0.35 eV off on average (16% of their size). That missed our marks, but beat predicting no change between like cases. The others' mean misses were: HISS 0.36 eV (17%), r²SCAN 0.39 eV (18%). At the Si and Ge of a channel, its barriers counted from H₂ in the gas were on average 0.33 eV too low (21%), and its energies to free an H atom 0.48 eV too high (18%). Some of the measured barriers count from H₂ dissolved in the oxide, which could move that first error by 0.1 eV (6%) either way. Those are all in Si, SiGe, SiC or SiO₂, and no other material's, passivant's or step's energy was checked. On SiO₂ on strained Si₀.₅Ge₀.₅(001): The disorder of so small a cell leaves a built-in field of about 0.5 V/nm in the film, in HSE06, which shifts its levels with depth."}], "members": [{"member": "25%: a dangling bond on Si, backed by two Si and one Ge (a centre of the Pb family), with Si₀.₇₅Ge₀.₂₅", "note": "In HSE06 the path passes a well of at least 0.43 eV, so it is more than one step, and only one of its tops was climbed. In r²SCAN the path passes a well of at least 0.40 eV, so it is more than one step, and only one of its tops was climbed. In r²SCAN another route's end, with the products placed otherwise, lies 0.17 eV under this one's, so the barrier from there is that much higher.", "HSE06": 2.57, "HISS": 2.85, "r²SCAN": 2.48, "RPBE": 2.32}, {"member": "50%: a dangling bond on Si, backed by two Si and one Ge (a centre of the Pb family), with Si₀.₅Ge₀.₅", "note": "In HSE06 the path passes a well of at least 0.44 eV, so it is more than one step, and only one of its tops was climbed. In r²SCAN the path passes a well of at least 0.36 eV, so it is more than one step, and only one of its tops was climbed. In r²SCAN another route's end, with the products placed otherwise, lies 0.16 eV under this one's, so the barrier from there is that much higher.", "HSE06": 2.57, "HISS": 2.85, "r²SCAN": 2.48, "RPBE": 2.31}], "agreement": {"margin": 0.05, "all methods": {"on_each_member's_sign": {"agree": 2, "disagree": 0}, "on_each_pair's_order": {"agree": 0, "disagree": 0, "too_close_to_tell": 1}}, "HISS against HSE06": {"on_each_member's_sign": {"agree": 2, "disagree": 0}, "on_each_pair's_order": {"agree": 0, "disagree": 0, "too_close_to_tell": 1}, "mean_difference": 0.28, "mean_absolute_difference_as_percent_of_the_mean_size": 10.9, "mean_absolute_difference_in_changes_between_members_as_percent_of_their_mean_size": null}, "r²SCAN against HSE06": {"on_each_member's_sign": {"agree": 2, "disagree": 0}, "on_each_pair's_order": {"agree": 0, "disagree": 0, "too_close_to_tell": 1}, "mean_difference": -0.09, "mean_absolute_difference_as_percent_of_the_mean_size": 3.5, "mean_absolute_difference_in_changes_between_members_as_percent_of_their_mean_size": null}, "RPBE against HSE06": {"on_each_member's_sign": {"agree": 2, "disagree": 0}, "on_each_pair's_order": {"agree": 0, "disagree": 0, "too_close_to_tell": 1}, "mean_difference": -0.255, "mean_absolute_difference_as_percent_of_the_mean_size": 9.9, "mean_absolute_difference_in_changes_between_members_as_percent_of_their_mean_size": null}}}]}